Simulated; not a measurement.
{"formula": "Mg2(BO3)F", "space_group": "Pnma", "property": "Raman spectrum", "method": {"name": "harmonic modes at Γ, from force constants, Born charges and Raman tensors by perturbation theory in r²SCAN, with Placzek's formula for a powder's areas at 532 nm and 300 K, off resonance", "program": "The DFT code, with our own scripts for the modes, their symmetries and their areas", "known_error": "In our tests on 40 insulators, half of 110 measured Raman lines were met within 1.4%, and nine in ten within 7%; the line of largest area was the one that is measured strongest in 8 of 10 crystals (whose spectra we took from memory), and no efficiency was set against a measured one."}, "notes": ["Strongest means of largest area. Widths aren't calculated, and a narrow line may stand taller.", "Only a few kinds of bond are examined in naming a mode's motion, so it may also stretch others.", "The remaining notes are on the crystal's structure and ground state.", "The gap in r²SCAN is typically 20 to 30% too narrow, by our tests."], "structure": {"cell": {"a": 9.328, "b": 3.091, "c": 9.41}, "sites": [["Mg", "4c", 0.1017, 0.25, 0.1813], ["Mg", "4c", 0.1345, 0.25, 0.57], ["B", "4c", 0.173, 0.25, 0.87], ["O", "4c", 0.0285, 0.25, 0.8571], ["O", "4c", 0.2387, 0.25, 0.0025], ["O", "4c", 0.2569, 0.25, 0.7483], ["F", "4c", 0.0081, 0.25, 0.39]], "relaxed_in": "r²SCAN", "starting_structure": "a measured one from the Crystallography Open Database"}, "values": {"lines_allowed_by_symmetry": 42, "strongest_line_cm-1": 981, "strongest_line_percent_of_area": 44, "strongest_line_efficiency_1e-9_per_cm_per_sr": 10, "total_efficiency_1e-9_per_cm_per_sr": 23, "lines": [{"frequency_cm-1": 111, "symmetry": "B1g", "area_percent_of_strongest": "<1", "kinetic_energy_and_motion": "O 49%, Mg 45%"}, {"frequency_cm-1": 119, "symmetry": "B3g", "area_percent_of_strongest": "<1", "kinetic_energy_and_motion": "O 60%, Mg 38%"}, {"frequency_cm-1": 136, "symmetry": "Ag", "area_percent_of_strongest": 14, "kinetic_energy_and_motion": "Mg 47%, O 45%"}, {"frequency_cm-1": 151, "symmetry": "B2g", "area_percent_of_strongest": 2, "kinetic_energy_and_motion": "O 45%, Mg 44%"}, {"frequency_cm-1": 161, "symmetry": "Ag", "area_percent_of_strongest": 12, "kinetic_energy_and_motion": "Mg 48%, O 37%"}, {"frequency_cm-1": 186, "symmetry": "B3g", "area_percent_of_strongest": "<1", "kinetic_energy_and_motion": "Mg 46%, O 39%"}, {"frequency_cm-1": 202, "symmetry": "B1g", "area_percent_of_strongest": "<1", "kinetic_energy_and_motion": "Mg 51%, O 43%"}, {"frequency_cm-1": 208, "symmetry": "Ag", "area_percent_of_strongest": 21, "kinetic_energy_and_motion": "O 44%, Mg 38%"}, {"frequency_cm-1": 245, "symmetry": "B1g", "area_percent_of_strongest": "<1", "kinetic_energy_and_motion": "O 86%; turns BO₃ groups"}, {"frequency_cm-1": 255, "symmetry": "B3g", "area_percent_of_strongest": "<1", "kinetic_energy_and_motion": "O 64%, Mg 25%; stretches Mg–O"}, {"frequency_cm-1": 268, "symmetry": "Ag", "area_percent_of_strongest": "<1", "kinetic_energy_and_motion": "F 37%, O 37%, Mg 24%"}, {"frequency_cm-1": 274, "symmetry": "B2g", "area_percent_of_strongest": 4, "kinetic_energy_and_motion": "Mg 42%, O 32%, F 19%"}, {"frequency_cm-1": 301, "symmetry": "B2g", "area_percent_of_strongest": "<1", "kinetic_energy_and_motion": "F 55%, Mg 32%; stretches Mg–F"}, {"frequency_cm-1": 304, "symmetry": "B1g", "area_percent_of_strongest": "<1", "kinetic_energy_and_motion": "F 83%"}, {"frequency_cm-1": 306, "symmetry": "Ag", "area_percent_of_strongest": 3, "kinetic_energy_and_motion": "F 49%, Mg 38%; stretches Mg–F"}, {"frequency_cm-1": 308, "symmetry": "B3g", "area_percent_of_strongest": "<1", "kinetic_energy_and_motion": "F 77%, O 20%"}, {"frequency_cm-1": 312, "symmetry": "B2g", "area_percent_of_strongest": "<1", "kinetic_energy_and_motion": "Mg 60%, O 34%"}, {"frequency_cm-1": 333, "symmetry": "B2g", "area_percent_of_strongest": "<1", "kinetic_energy_and_motion": "Mg 47%, O 32%, F 16%"}, {"frequency_cm-1": 346, "symmetry": "Ag", "area_percent_of_strongest": 4, "kinetic_energy_and_motion": "Mg 47%, O 37%; stretches Mg–O"}, {"frequency_cm-1": 357, "symmetry": "B2g", "area_percent_of_strongest": 2, "kinetic_energy_and_motion": "O 47%, Mg 25%, F 22%"}, {"frequency_cm-1": 389, "symmetry": "B1g", "area_percent_of_strongest": "<1", "kinetic_energy_and_motion": "Mg 45%, O 38%; stretches Mg–O and Mg–F"}, {"frequency_cm-1": 389, "symmetry": "B3g", "area_percent_of_strongest": 1, "kinetic_energy_and_motion": "O 43%, Mg 42%; stretches Mg–O"}, {"frequency_cm-1": 406, "symmetry": "B2g", "area_percent_of_strongest": 3, "kinetic_energy_and_motion": "Mg 47%, O 36%; stretches Mg–O"}, {"frequency_cm-1": 413, "symmetry": "Ag", "area_percent_of_strongest": 1, "kinetic_energy_and_motion": "F 37%, Mg 34%, O 25%; stretches Mg–F and Mg–O"}, {"frequency_cm-1": 418, "symmetry": "Ag", "area_percent_of_strongest": 3, "kinetic_energy_and_motion": "F 42%, Mg 32%, O 26%; stretches Mg–O"}, {"frequency_cm-1": 424, "symmetry": "B2g", "area_percent_of_strongest": "<1", "kinetic_energy_and_motion": "F 67%, Mg 27%; stretches Mg–F"}, {"frequency_cm-1": 427, "symmetry": "B1g", "area_percent_of_strongest": "<1", "kinetic_energy_and_motion": "O 47%, Mg 47%; stretches Mg–O"}, {"frequency_cm-1": 428, "symmetry": "B3g", "area_percent_of_strongest": "<1", "kinetic_energy_and_motion": "O 50%, Mg 46%; stretches Mg–O"}, {"frequency_cm-1": 468, "symmetry": "Ag", "area_percent_of_strongest": 11, "kinetic_energy_and_motion": "Mg 77%, O 16%"}, {"frequency_cm-1": 495, "symmetry": "B2g", "area_percent_of_strongest": "<1", "kinetic_energy_and_motion": "Mg 59%, O 31%; stretches Mg–O"}, {"frequency_cm-1": 630, "symmetry": "B2g", "area_percent_of_strongest": 2, "kinetic_energy_and_motion": "O 88%; bends BO₃ groups"}, {"frequency_cm-1": 648, "symmetry": "Ag", "area_percent_of_strongest": 7, "kinetic_energy_and_motion": "O 85%; bends BO₃ groups"}, {"frequency_cm-1": 657, "symmetry": "Ag", "area_percent_of_strongest": 4, "kinetic_energy_and_motion": "O 87%; bends BO₃ groups"}, {"frequency_cm-1": 666, "symmetry": "B2g", "area_percent_of_strongest": "<1", "kinetic_energy_and_motion": "O 85%; bends BO₃ groups"}, {"frequency_cm-1": 734, "symmetry": "B3g", "area_percent_of_strongest": "<1", "kinetic_energy_and_motion": "B 76%, O 24%; bends BO₃ groups"}, {"frequency_cm-1": 734, "symmetry": "B1g", "area_percent_of_strongest": "<1", "kinetic_energy_and_motion": "B 75%, O 24%; bends BO₃ groups"}, {"frequency_cm-1": 974, "symmetry": "B2g", "area_percent_of_strongest": "<1", "kinetic_energy_and_motion": "O 96%; stretches B–O symmetrically"}, {"frequency_cm-1": 981, "symmetry": "Ag", "area_percent_of_strongest": 100, "kinetic_energy_and_motion": "O 99%; stretches B–O symmetrically"}, {"frequency_cm-1": 1222, "symmetry": "Ag", "area_percent_of_strongest": 1, "kinetic_energy_and_motion": "B 76%, O 23%; stretches B–O antisymmetrically"}, {"frequency_cm-1": 1336, "symmetry": "B2g", "area_percent_of_strongest": 12, "kinetic_energy_and_motion": "B 71%, O 28%; stretches B–O antisymmetrically"}, {"frequency_cm-1": 1370, "symmetry": "Ag", "area_percent_of_strongest": 8, "kinetic_energy_and_motion": "B 73%, O 26%; stretches B–O antisymmetrically"}, {"frequency_cm-1": 1416, "symmetry": "B2g", "area_percent_of_strongest": 3, "kinetic_energy_and_motion": "B 70%, O 30%; stretches B–O antisymmetrically"}], "optical_modes_by_where_symmetry_allows_them": {"Raman": "14Ag + 7B1g + 14B2g + 7B3g", "infrared": "13B1u + 6B2u + 13B3u", "neither Raman nor infrared": "7Au"}, "mean_electronic_permittivity": 2.53}, "ground_state": {"method": "r²SCAN", "program": "dft", "energy_above_hull_meV_per_atom": 4, "magnetic_order": "none"}, "notes_on_the_results": {"notes": ["In the vibration at 981 cm⁻¹, with the largest move of an atom taken as 0.1 Å, the first-order changes of length include +0.08 to +0.11 Å for B–O (1.35 to 1.39 Å long, and changing most at 1.39) and −0.06 to −0.04 Å for Mg–O (2.00 to 2.13 Å long, and changing most at 2.00).", "For the three strongest lines, the sites with at least 15% of the kinetic energy are: O2 (35%), O3 (33%) and O1 (31%) in the Ag line at 981 cm⁻¹; O1 (26%) and Mg2 (24%) in the Ag line at 208 cm⁻¹; Mg2 (32%), O3 (25%) and Mg1 (16%) in the Ag line at 136 cm⁻¹. An element's sites are numbered in the structure's order.", "A separate calculation of its harmonic spectrum, by frozen waves, found no imaginary mode at its own wavevectors."]}, "run_times": {"this_property": ["r²SCAN DFPT Γ-point phonons, permittivity and Born charges with their ground state (28 atoms, 32 k-points, further k-points of its own for the field's response): 67 s on 16 vCPUs (AMD EPYC).", "r²SCAN DFPT Raman tensors and χ⁽²⁾ with their ground state (28 atoms, 20 k-points, 63-point k-mesh for the density and further k-points of its own for the field's response): 68 s on 16 vCPUs (AMD EPYC).", "Together these used 36 vCPU-minutes."]}}